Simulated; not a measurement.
{"formula": "Sr2Re6S11", "space_group": "R-3c", "property": "refractive index and optical absorption", "method": {"name": "r²SCAN by independent particles, moved to HSE06's gap, without excitons, local fields, phonons or spin–orbit coupling", "program": "dft", "known_error": "In our tests on 54 crystals with direct gaps over 1.2 eV, it missed the refractive index measured below the gap by 3% on average, while Abbe numbers were about a quarter too high, and absorption near the edge was often only half the measured."}, "notes": ["If p, d or f levels of Re form a band edge, spin–orbit coupling mixes them, which can brighten a weak or forbidden transition, though not one that parity forbids, and can shrink the spread between polarisations.", "The onsets share the error of HSE06's gap. In our tests on 150 semiconductors to which it gave 1 to 4 eV, HSE06 missed the measured gap by 0.3 eV on average, and was up to about 1 eV too narrow in ionic ones.", "Coordinates of k are in the reciprocal axes of the conventional cell.", "The remaining notes are on the crystal's structure and ground state.", "The gap in r²SCAN is typically 20 to 30% too narrow, by our tests.", "With spin–orbit coupling a gap in r²SCAN is usually too narrow, so it needn't be nearer the real one than the gap without."], "caution": "Some of these results are doubtful; see the notes after them.", "structure": {"cell": {"a": 9.14, "c": 31.611}, "sites": [["Sr", "12c", 0, 0, 0.1896], ["Re", "36f", 0.0269, 0.176, 0.4659], ["S", "12c", 0, 0, 0.0925], ["S", "18e", 0.7435, 0, 0.25], ["S", "36f", 0.0062, 0.3896, 0.1969]], "relaxed_in": "r²SCAN", "starting_structure": "a calculated one from the Materials Project"}, "values": {"refractive_index_at_long_wavelengths": 3.12, "electronic_permittivity": 9.76, "refractive_index_at_589_nm": 3.56, "refractive_index_at_589_nm_by_polarisation": {"across c": 3.48, "along c": 3.73}, "birefringence_at_long_wavelengths": 0.122, "birefringence_at_589_nm": 0.251, "abbe_number": null, "onset_of_direct_absorption_at_1_per_μm_eV": 2.27, "onset_above_band_gap_eV": 0.15, "onset_of_direct_absorption_at_10_per_μm_eV": 2.66, "direct_absorption_at_589_nm_per_μm": 0, "efficiency_of_an_ideal_solar_cell_0.5_μm_thick_by_direct_absorption_percent": 15.8}, "ground_state": {"method": "r²SCAN", "program": "dft", "energy_above_hull_meV_per_atom": 0, "magnetic_order": "none"}, "notes_on_the_results": {"notes": ["Every transition is moved up by 0.52 eV, which makes the least direct gap 2.23 eV, as in HSE06. The band gap in HSE06 is 2.12 eV, and without phonons nothing is absorbed between the two.", "The transition across r²SCAN's least direct gap, at a point near k = (0.06, 0.11, 0.11), is weak: its Kane energy 2|p|²/m is 0.12 eV, as a mean over polarisations (0.00 across c and 0.37 along c). The first transition at that point whose mean Kane energy is 1 eV or more lies 0.83 eV higher.", "Some polarisation reaches 1 per μm at 2.23 eV, and at 2.35 eV all of them do, a spread of 0.13 eV. By axis, it is first reached at 2.35 eV across c and 2.23 eV along c.", "Up to 9 eV, the mean ε₂, smoothed by 0.1 eV, has peaks of 13 at 3.8 eV and 11 at 6.3 eV.", "The mean index rises by 0.4915 from 656 to 486 nm, for an Abbe number of 5.2, which doesn't count, since the crystal absorbs at or near those wavelengths.", "Sunlight (AM1.5G) offers 12.0 mA/cm² above the band gap of 2.12 eV, of which a film 500 nm thick on a mirror, with no reflection at its front, absorbs 9.4 by direct transitions. With only the radiative loss of a perfect absorber with that gap, a film's efficiency would be 15.8%.", "Spin–orbit coupling, which is left out, narrows the least direct gap by 0.19 eV, and may move the onsets by as much. The absorption at 589 nm could then be much stronger.", "The remaining notes are on the crystal's structure and ground state.", "The ground state's band edges weren't searched for again with spin–orbit coupling, so its gap with that may be too wide."]}, "run_times": {"this_property": ["HSE06 single point with band energies (38 atoms, 16 k-points, bands at 4 k-points): 62 s on 32 vCPUs (AMD EPYC).", "r²SCAN single point with independent-particle optics (38 atoms, 25 k-points, 402 bands, k·p interpolation between the k-points): 2.0 min on 4 vCPUs (AMD EPYC).", "r²SCAN single point with independent-particle optics (38 atoms, 25 k-points, 1 k-point for the optics, 140 empty bands): 41 s on 4 vCPUs (AMD EPYC).", "Together these used 44 vCPU-minutes."]}}